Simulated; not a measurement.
{"formula": "KPrPdO3", "space_group": "C2/m", "property": "orbital make-up of the electronic states", "method": {"name": "r²SCAN, with Löwdin's projections of the states", "program": "our DFT code", "known_error": "In our tests on 61 crystals, our DFT code and VASP agreed within 0.05 eV on a centre and 1 point on a share nine times in ten, but another choice of orbitals often changes a share by 10 to 60% of itself, and typically moves a centre by 0.1 eV, or by 0.3 for an early metal's d and 0.7 for a metal's p."}, "notes": ["Our DFT code projects the states on free atoms' orbitals, made orthogonal by Löwdin's method, and our own script averages over energy, so counts and shares are approximate.", "A shell's centre is the mean energy of the middle 80% of its filled states, over all its element's atoms, and its marks are the means around their 10% and 90% points. Its count includes its share of the bonds, so a formally empty shell has one too.", "What a shell has below the lowest energy that is counted, as in the 2s bands of N, O and F, is left out, so its count can be short.", "Energies are from the valence-band top, and states are counted down to −12 eV, or −17 for K 3p. A shell may have gaps between its marks, so its centre is a mean and needn't be a level. Weight in a distant band can pull a mark far out, and the centre too.", "The shares of the highest filled and the lowest empty state are means over any states that are degenerate with them. Those within 0.3 eV can differ, since a flatter band nearby can outweigh that state.", "The rest of the states lies in shells that aren't named, such as most elements' outer s, or in no orbital, as between the atoms. Most metals' empty p shells aren't projected on, so their neighbours' counts and shares take in part of that weight.", "The d shell of Pr is wide enough to take in part of the neighbours' states, so its weight in the filled states can be too high.", "The remaining notes are on the crystal's structure and ground state.", "Pr is calculated as trivalent, with its 4f electrons held in the core, so their moment and levels are left out. Its PAW file is pslibrary's, regenerated with an added f projector that was set by agreement with VASP.", "Pr's filled 4f level can really lie above the anions' bands, and narrow the gap greatly."], "caution": "The crystal's structure or ground state is in some doubt; see the notes after the results.", "values": {"filled_shells": {"K 3p": {"electrons_per_atom": 6.0, "centre_eV": -13.04, "lower_mark_eV": -13.2, "upper_mark_eV": -12.9}, "Pr 5d": {"electrons_per_atom": 1.3, "centre_eV": -3.15, "lower_mark_eV": -4.9, "upper_mark_eV": -1.1}, "Pd 4d": {"electrons_per_atom": 8.5, "centre_eV": -2.46, "lower_mark_eV": -5.1, "upper_mark_eV": -0.5}, "O 2p": {"electrons_per_atom": 5.0, "centre_eV": -2.8, "lower_mark_eV": -5.0, "upper_mark_eV": -0.7}}, "shares_within_0.3_eV_of_the_valence_band_top_percent": {"Pd 4d": 49, "O 2p": 46, "Pr 5d": 2, "the rest": 3}, "shares_within_0.3_eV_of_the_conduction_band_bottom_percent": {"Pd 4d": 55, "O 2p": 26, "Pr 5d": 2, "the rest": 17}, "shares_of_the_highest_filled_state_percent": {"Pd 4d": 48, "O 2p": 46, "Pr 5d": 2, "the rest": 3}, "shares_of_the_lowest_empty_state_percent": {"Pd 4d": 57, "O 2p": 21, "Pr 5d": 2, "the rest": 20}}, "structure": {"cell": {"a": 13.348, "b": 3.966, "c": 7.435, "beta": 105.3}, "sites": [["K", "4i", 0.1425, 0, 0.0652], ["Pr", "4i", 0.1495, 0, 0.5806], ["Pd", "4i", 0.4939, 0, 0.7279], ["O", "4i", 0.0064, 0, 0.3028], ["O", "4i", 0.3332, 0, 0.6359], ["O", "4i", 0.3484, 0, 0.2157]], "relaxed_in": "r²SCAN", "starting_structure": "a measured one from the Crystallography Open Database"}, "ground_state": {"method": "r²SCAN", "program": "our DFT code", "energy_above_hull_meV_per_atom": 0, "magnetic_order_without_4f_moments": "none"}, "notes_on_the_results": {"notes": ["The highest energy at which K 3p holds most of the states is −12.91 eV, and the next band begins 6.05 eV above that.", "The remaining notes are on the crystal's structure and ground state.", "In our tests on compounds of Rh, Ir, Pd, Pt or Au with oxygen or a halogen, so narrow a gap in r²SCAN was typically 45 to 65% narrower than HSE06's, which may itself be too wide."]}, "run_times": {"this_property": ["Our DFT code, r²SCAN single point with density of states (12 atoms, 256 k-points, 1,800-point k-mesh for the density of states): 35 s on 16 vCPUs (AMD EPYC)."]}}